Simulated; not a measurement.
{"formula": "K2MnPo2", "space_group": "Ibam", "property": "relaxed structure and formation energy", "method": {"name": "r²SCAN+rVV10", "program": "our DFT code", "known_error": "On compounds with a large volume per atom in our tests, it missed measured formation enthalpies by 0.06 eV per atom and volumes by 1.7% on average."}, "notes": ["DFT took every step of the relaxation. No distortion of lower symmetry was looked for, except any that an order of spins or orbitals brings, so the crystal may be unstable against one.", "The values with spin–orbit coupling rest on a further run, with no atom moved and the spins started along c. All the others leave it out. In our tests on six compounds, our DFT code and VASP differed by 0.01 eV per atom on average in the coupling's effect on the formation energy.", "The hull is built from a list of measured and predicted phases of these elements, in the same method. Most of those were relaxed by a learned potential and then loosely by DFT, which in a few left the potential's cell as it was.", "In our tests the cohesive energies of 22 transition metals missed by 0.4 eV per atom on average, and a compound carries its elements' errors in proportion.", "Without spin–orbit coupling, which lowers free atoms of Tl, Pb, Bi and Po, the cohesive energy is too high.", "The density takes Po's mass number as 209.", "Our list of phases has no other structure of this formula, so none was compared.", "Nearly all the compounds of Po from which the hull is built are copies of like elements' compounds, so a missing competing phase is likelier than usual.", "Polonium has no stable isotope, so this crystal is radioactive.", "Without spin–orbit coupling, the gap in r²SCAN+rVV10 of a compound of Pb, Bi or Po can be far wider than the real one, as it is in PbTe and Bi₂Te₃.", "With spin–orbit coupling a gap in r²SCAN+rVV10 is usually too narrow, so it needn't be nearer the real one than the gap without.", "r²SCAN+rVV10 can choose the wrong magnetic order, or give one to a crystal that really has none."], "values": {"formation_energy_eV_per_atom": -0.869, "energy_above_hull_meV_per_atom": 0, "cohesive_energy_eV_per_atom": 2.91, "band_gap_eV": 2.01, "gap_is_direct": false, "least_direct_gap_eV": 2.1, "density_g_per_cm3": 4.83, "volume_Å3_per_atom": 37.92, "magnetic_order": "antiferromagnetic", "kind_of_order_is_decided_in_this_method": true, "net_moment_μB_per_formula_unit": 0.0, "formation_energy_with_spin_orbit_eV_per_atom": -0.787, "band_gap_with_spin_orbit_eV": 1.55, "dimensions_of_bonding": 3, "is_polar": false, "nearest_neighbours_Å": {"Mn–Po": 2.82, "K–Po": 3.58}, "neighbours": {"K": "6 Po at 3.58 to 3.97 Å, 2 Mn at 3.61 Å and 2 K at 4.41 Å", "Mn": "4 Po at 2.82 Å, 2 Mn at 3.49 Å and 4 K at 3.61 Å", "Po": "2 Mn at 2.82 Å (76° apart) and 6 K at 3.58 to 3.97 Å"}, "lowest_mixture_of_other_formulas": [{"formula": "K6MnPo4", "space_group": "P6_3mc", "share_of_atoms": 0.55, "formation_energy_eV_per_atom": -0.989, "structure_is_by_analogy": true}, {"formula": "K2Mn3Po4", "space_group": "P2/c", "share_of_atoms": 0.45, "formation_energy_eV_per_atom": -0.651, "structure_is_by_analogy": true}], "energy_above_that_mixture_meV_per_atom": -33}, "structure": {"cell": {"a": 7.542, "b": 14.42, "c": 6.973}, "sites": [["K", "8j", 0.1792, 0.3591, 0], ["Mn", "4a", 0, 0, 0.25], ["Po", "8j", 0.2028, 0.1114, 0]], "relaxed_in": "r²SCAN+rVV10", "before_relaxation": {"source": "a guess, made by putting other elements into another crystal's structure, with its cell estimated from like compounds, by learned potentials and a fit to DFT's volumes", "space_group": "Ibam", "cell": {"a": 7.705, "b": 14.828, "c": 6.954}, "sites": [["K", "8j", 0.1769, 0.3571, 0], ["Mn", "4a", 0, 0, 0.25], ["Po", "8j", 0.1998, 0.1084, 0]]}}, "notes_on_the_results": {"notes": ["The formation energy is relative to bcc K, antiferromagnetic δ-Mn (lower in r²SCAN+rVV10 than its usual form) and simple cubic Po.", "The relaxed crystal is itself among the listed phases, one built by analogy with a form of K₂MnTe₂.", "The band gap is indirect, from a point near k = (0, 0, 0.42) to Γ. The least direct gap lies at Γ. Here k is in the reciprocal axes of the conventional cell."]}, "run_times": {"relaxation_and_ground_state": ["Our DFT code, r²SCAN+rVV10 single point, 6 runs (spin-polarised): from 45 s (10 atoms, 16 k-points, light settings) to 1.8 min (10 atoms, 32 k-points) on 4 vCPUs (Intel Xeon), summing to 6.4 min.", "Our DFT code, r²SCAN+rVV10 single point, 4 runs (20 atoms, spin-polarised, light settings): from 23 s (8 k-points) to 31 s (16 k-points) on 16 vCPUs (Intel Xeon), summing to 1.8 min.", "Our DFT code, r²SCAN+rVV10 relaxation, 4 runs (10 atoms, spin-polarised): from 52 s (120 k-points, 2 steps) to 6.1 min (32 k-points, 21 steps) on 16 vCPUs (Intel Xeon), summing to 14 min.", "Our DFT code, r²SCAN+rVV10 single point with band energies, 2 runs (10 atoms, 120 k-points, spin-polarised): 50 s (bands at 11 k-points) and 61 s (bands at 31 k-points) on 16 vCPUs (AMD EPYC).", "Our DFT code, r²SCAN+rVV10 single point with band energies (10 atoms, 16 k-points, bands at 11 k-points, spin-polarised): 1.9 min on 4 vCPUs (Intel Xeon).", "Our DFT code, r²SCAN+rVV10+SOC single point with band energies, 2 runs (10 atoms, 16 k-points): 2.0 min (bands at 11 k-points) and 12 min (with a search for the band edges over many further k-points) on 16 vCPUs (Intel Xeon).", "Together these used 9.0 vCPU-hours."]}}